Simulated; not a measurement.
{"material": "amorphous Zn₄₀In₃₄Sn₂₆ oxide", "nominal_atomic_percent": {"In": 13.99, "O": 58.85, "Sn": 10.7, "Zn": 16.46}, "how_its_cells_were_made": "The learned potential PET-MAD-S 1.6 cooled 6 melts of about 100 atoms (starting temperature 3300 to 4000 K) at 73 to 88 K/ps, with its pressure corrected to DFT's, to 45% of their starting temperature, and then to 300 K in a few ps. VASP, in r²SCAN+rVV10 without spin, then relaxed each glass's atoms and volume at 0 K. Springs kept the hot anions from pairing. So fast a quench leaves more disorder than a real glass has, and the composition may really crystallise or unmix.", "cell": "Number 6 of 6. One cell's values scatter about the glass's.", "atoms_in_the_cell": {"In": 14, "O": 59, "Sn": 11, "Zn": 16}, "structure": {"method": "A learned potential's quench, last relaxed in r²SCAN+rVV10 by our DFT code.", "cubic_cell_side_angstrom": 10.881, "positions_angstrom": {"In": [[5.61, 9.1, 9.02], [7.11, 6.38, 3.73], [10.23, 10.76, 8.67], [7.96, 9.45, 0.72], [2.32, 9.3, 8.11], [1.3, 3.6, 5.3], [7.45, 1.55, 8.7], [4.57, 0.87, 5.82], [1.47, 6.04, 8.94], [2.29, 7.44, 0.84], [2.3, 2.09, 2.6], [2.92, 0.76, 10.34], [1.34, 10.85, 5.08], [10.59, 7.86, 3.35]], "O": [[1.79, 0.03, 2.91], [1.33, 0.03, 9.19], [7.68, 9.84, 4.82], [2.89, 0.01, 6.67], [7.57, 4.64, 4.67], [4.75, 7.32, 7.94], [4.98, 5.8, 3.16], [9.62, 1.49, 2.13], [10.43, 5.55, 8.62], [4.91, 3.83, 10.15], [6.26, 8.41, 0.13], [6.84, 5.79, 1.42], [8.67, 0.4, 7.37], [10.08, 7.06, 5.26], [1.67, 5.28, 0.05], [7.45, 8.38, 8.28], [6.31, 3.0, 1.87], [2.42, 1.88, 4.78], [1.32, 1.4, 0.76], [0.45, 2.4, 6.91], [1.9, 7.41, 7.19], [1.14, 8.82, 4.52], [3.67, 8.47, 2.12], [7.86, 1.86, 4.86], [0.71, 8.82, 1.35], [8.15, 5.82, 7.32], [1.69, 7.94, 9.8], [7.16, 0.07, 2.01], [9.67, 2.07, 9.34], [3.1, 2.21, 8.83], [9.09, 6.56, 2.74], [10.03, 3.75, 5.1], [3.8, 9.92, 9.48], [8.16, 5.21, 9.96], [8.2, 3.1, 7.26], [0.43, 10.07, 6.87], [4.04, 7.77, 5.14], [10.16, 8.45, 8.48], [0.9, 3.57, 3.13], [9.51, 9.7, 2.58], [7.41, 2.52, 10.56], [4.21, 0.89, 1.14], [2.62, 5.19, 5.22], [5.12, 2.69, 4.81], [1.55, 6.52, 2.67], [5.36, 4.77, 6.86], [6.76, 7.4, 5.51], [9.76, 4.15, 1.32], [10.23, 0.74, 4.67], [2.93, 4.94, 7.94], [9.76, 10.37, 10.78], [4.07, 6.44, 0.32], [5.68, 2.15, 7.46], [3.41, 3.79, 2.15], [9.11, 7.59, 10.85], [4.66, 10.5, 4.12], [5.72, 10.05, 6.69], [6.63, 0.07, 10.04], [6.42, 8.24, 2.94]], "Sn": [[8.76, 5.85, 0.92], [8.87, 6.94, 8.78], [0.15, 10.79, 1.58], [4.4, 3.6, 8.27], [9.51, 1.97, 6.11], [6.64, 3.38, 5.88], [8.47, 0.3, 3.6], [6.18, 1.33, 0.82], [5.76, 8.98, 4.84], [5.34, 7.28, 1.55], [3.58, 6.4, 6.57]], "Zn": [[10.81, 8.57, 10.4], [7.73, 9.64, 6.76], [9.17, 5.47, 5.7], [0.81, 4.8, 1.67], [0.12, 8.2, 6.43], [1.8, 1.35, 7.69], [6.42, 6.61, 7.23], [3.75, 10.37, 2.45], [5.18, 3.75, 3.14], [9.83, 3.23, 3.18], [9.36, 3.95, 8.76], [9.38, 2.37, 0.33], [6.54, 4.24, 0.21], [3.51, 4.58, 0.36], [2.7, 8.05, 3.82], [3.07, 5.39, 3.36]]}}, "density": {"method": "The volume that VASP's r²SCAN+rVV10 gave after the learned potential's quench.", "known_error": "It was 4% from the measured density (root mean square) in 45 oxide glasses and dense films.", "g_per_cm3": 6.32}, "thermal_conductivity": {"method": "Calculated by the harmonic theory of Allen and Feldman, in r²SCAN+rVV10 without spin, by our plane-wave PAW DFT code. That relaxed the cell's atoms again at its volume, to 0.003 eV/Å, and found its force constants by perturbation theory, at 500 eV and Γ. They were interpolated to 4×4×4 wavevectors, with the long-ranged forces of the Born charges. A mode's diffusivity sums its couplings to the others by the heat flux, and we gave that sum's delta function a Gaussian's standard deviation of 0.97 meV, which is four spacings of the lower half of the modes. The modes have Bose–Einstein statistics, and the structure is frozen at every temperature. Anharmonicity, the long free paths of sound waves, any electrons' heat and a film's interfaces are left out.", "known_error": "It usually reads low, and it failed its check on films. For about 55 bulk oxide glasses at room temperature, it gave a median 0.8 of the measured value, and 0.65 to 1.1 for eight in ten. About a quarter of those were measured as diffusivities, which we multiplied by our own heat capacities. For 19 oxide and nitride films the median was 0.8 too, but that range was 0.5 to 1.6, and it predicted the changes between one laboratory's films no better than assuming none. In–Zn and In–Ga–Zn oxides read 0.45 to 0.75, and no oxide of Hf or Zr could be checked. Other temperatures are nearly unchecked, and the cold values can be much lower still, as Si₃N₄'s was at 100 K.", "at_300_k_w_per_m_k": 0.759, "along_x_y_and_z_at_300_k_w_per_m_k": [0.776, 0.759, 0.741], "by_temperature_w_per_m_k": {"100 K": 0.429, "150 K": 0.562, "200 K": 0.653, "250 K": 0.715, "300 K": 0.759, "400 K": 0.811, "500 K": 0.838, "600 K": 0.855}}, "dielectric_response": {"method": "Perturbation theory in r²SCAN+rVV10 by our DFT code, on a shifted 2×2×2 mesh, with the ions' part from the harmonic modes at Γ. One soft mode can dominate that part in a cell.", "known_error": "These weren't themselves checked against measurements. In 356 oxide cells both constants were a median 2% above those of a method in VASP, whose static constant erred by about 25% against measured oxides. That one was 1.6 to 1.8 times too high for five of nine films with much La or Zr, and only 0.4 to 0.6 of the four highest measured constants, those of Nb₂O₅, SrTa₂O₆, LaLuO₃ and a bismuth borate.", "electronic_dielectric_constant": 4.41, "static_dielectric_constant": 16.4, "mean_born_charges_e": {"In": 3.27, "O": -2.09, "Sn": 3.95, "Zn": 2.14}}, "run_times": ["r²SCAN+rVV10 relaxation, perturbation theory with a field and Allen–Feldman sums in our DFT code (100 atoms): 714 s on 16 vCPUs (AMD EPYC)."]}